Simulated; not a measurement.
{"formula": "AgAu2Bi", "space_group": "P4/mmm", "property": "relaxed structure and formation energy", "method": {"name": "r²SCAN", "program": "dft", "known_error": "On compounds other than oxides and halides in our tests, it missed measured formation enthalpies by 0.06 eV per atom and volumes by 1.6% on average. Its competing phases and elements may have used any of our builds. Put on one zero, their energies agreed within 0.13 meV per atom in nine of ten, but about one magnetic run in fifty ended in another state."}, "notes": ["The values with spin–orbit coupling rest on a further run, with no atom moved. All the others leave it out. In our tests on four compounds of Pb, formation energies lay 0.12 eV per atom below measured enthalpies on average without the coupling, and 0.03 below with it.", "The hull is built from a list of measured and predicted phases of these elements, in the same method. Most of those were relaxed by a learned potential and then loosely by DFT, which in a few left the potential's cell as it was.", "In our tests the cohesive energies of 22 transition metals missed by 0.4 eV per atom on average, and a compound carries its elements' errors in proportion.", "Without spin–orbit coupling, which lowers free atoms of Tl, Pb, Bi and Po, the cohesive energy is too high.", "The states at the Fermi level are averaged over about 0.1 eV.", "The formation energy is relative to fcc Ag, fcc Au and rhombohedral Bi.", "Our list of phases has no other structure of this formula, so none was compared."], "structure": {"cell": {"a": 3.638, "c": 6.213}, "sites": [["Ag", "1a", 0, 0, 0], ["Au", "2h", 0.5, 0.5, 0.226], ["Bi", "1b", 0, 0, 0.5]], "relaxed_in": "r²SCAN", "before_relaxation": {"source": "a calculated one from the Alexandria database", "space_group": "P4/mmm", "cell": {"a": 3.645, "c": 6.343}, "sites": [["Ag", "1a", 0, 0, 0], ["Au", "2h", 0.5, 0.5, 0.2269], ["Bi", "1b", 0, 0, 0.5]]}}, "values": {"formation_energy_eV_per_atom": 0.066, "energy_above_hull_meV_per_atom": 116, "cohesive_energy_eV_per_atom": 2.93, "band_gap_eV": 0.0, "states_at_fermi_level_per_eV_per_atom": 0.36, "unenhanced_sommerfeld_coefficient_mJ_per_K2_per_mol_of_atoms": 0.86, "density_g_per_cm3": 14.35, "volume_Å3_per_atom": 20.56, "magnetic_order": "none", "formation_energy_with_spin_orbit_eV_per_atom": 0.11, "band_gap_with_spin_orbit_eV": 0.0, "states_at_fermi_level_with_spin_orbit_per_eV_per_atom": 0.39, "dimensions_of_bonding": 3, "is_polar": false, "nearest_neighbours_Å": {"Au–Au": 2.81, "Ag–Au": 2.93, "Au–Bi": 3.08}, "neighbours": {"Ag": "8 Au at 2.93 Å and 2 Bi at 3.11 Å", "Au": "2 Au at 2.81 and 3.40 Å, 4 Ag at 2.93 Å and 4 Bi at 3.08 Å", "Bi": "8 Au at 3.08 Å, 2 Ag at 3.11 Å and 4 Bi at 3.64 Å"}, "shortest_distances_of_other_pairs_Å": {"Ag–Ag": 3.64}, "lowest_mixture_of_other_formulas": [{"formula": "Ag2Au3", "space_group": "P4/m", "share_of_atoms": 0.417, "formation_energy_eV_per_atom": -0.071, "structure_is_from": "OQMD"}, {"formula": "AgAu3", "space_group": "Pm-3m", "share_of_atoms": 0.333, "formation_energy_eV_per_atom": -0.06, "structure_is_from": "the Materials Project"}, {"formula": "Bi", "share_of_atoms": 0.25}], "energy_above_that_mixture_meV_per_atom": 116}, "notes_on_the_results": {"notes": ["DFT reaches this structure both by itself and after a learned potential has taken the relaxation's first steps. No distortion of lower symmetry was looked for, except any that an order of spins or orbitals brings, so the crystal may be unstable against one.", "No lower state came from starting with parallel spins."]}, "run_times": {"relaxation_and_ground_state": ["The learned potential PET-MAD, first guess at the structure, which DFT may not use (4 atoms): 13 s on 4 vCPUs (AMD EPYC).", "r²SCAN single point, 5 runs (4 atoms): from 6 s (100 k-points, spin-polarised) to 9 s (384 k-points, spin-polarised, light settings) on 4 vCPUs (AMD EPYC), summing to 35 s.", "r²SCAN relaxation, 3 runs (4 atoms): from 8 s (432 k-points, 5 steps) to 17 s (486 k-points, 10 steps) on 4 vCPUs (AMD EPYC), summing to 33 s.", "r²SCAN relaxation (4 atoms, 2,592 k-points, 7 steps): 18 s on 16 vCPUs (AMD EPYC).", "r²SCAN single point with band energies (4 atoms, 512 k-points, bands at 242 k-points): 11 s on 4 vCPUs (AMD EPYC).", "r²SCAN single point with density of states (4 atoms, 1,728 k-points): 17 s on 4 vCPUs (AMD EPYC).", "r²SCAN+SOC single point with density of states (4 atoms, 1,728 k-points): 12 s on 16 vCPUs (AMD EPYC).", "Together these used 15 vCPU-minutes."]}}